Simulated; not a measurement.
{"formula": "Ba2VN3", "space_group": "Cmce", "property": "lattice thermal conductivity", "of": {"temperature_K": 300}, "method": {"name": "the phonons' Boltzmann equation with three-phonon, four-phonon and isotope scattering, and wave-like tunnelling between branches, on forces from r²SCAN", "program": "The DFT code, phono3py 4.13 and FourPhonon 1.3, with our own scripts for the force constants", "known_error": "In our test of r²SCAN near 300 K on 44 crystals that are bonded in three dimensions, it lay typically 13% above single crystals' measured values and 50% above polycrystals', and one in ten was off by a factor of 2."}, "notes": ["The crystal is taken as perfectly ordered, and any mixing of its elements on one kind of site, as in a solid solution, would usually lower the conductivity, and greatly if their masses differ widely.", "The conductivity is a mean over directions, for the perfect lattice as it is at 0 K, whether or not that survives to this temperature.", "The force constants were fitted to the forces in 58 randomly displaced supercells, with Born charges found by perturbation theory with r²SCAN.", "The strongest bonds set the cubic forces' share, which says little of a loosely held atom.", "The carriers' medians are weighted by the heat that each mode carries, and that of the free path needn't be the product of the other two. These medians follow whichever modes still carry the heat, so more scattering can raise them.", "The carriers' speed along a direction is only its part that way, and the figures that name no direction are of the mean.", "Branches are counted from the lowest at each wavevector.", "The phonons' mesh has 270 wavevectors, and a listed mode's share of the heat is that of all its equivalent wavevectors together. The modes nearest Γ also stand for the longer waves that the mesh misses, so their shares, and those of the lowest frequencies, depend on the mesh.", "Tunnelling between branches is in the conductivity, and is left out of the shares of the heat and of the medians.", "The grains' walls are taken to scatter every phonon. The values by axis within one grain have the bulk crystal's tunnelling.", "An element's sites are numbered in the order in which the structure lists them.", "Wavevectors q are in the reciprocal axes of the conventional cell.", "The remaining notes are on the crystal's structure and ground state.", "The gap in r²SCAN is typically 20 to 30% too narrow, by our tests."], "caution": "The crystal's structure or ground state is in some doubt; see the notes after the results.", "structure": {"cell": {"a": 5.885, "b": 11.576, "c": 12.998}, "sites": [["Ba", "8f", 0, 0.0558, 0.1456], ["Ba", "8f", 0, 0.1411, 0.5775], ["V", "8f", 0, 0.245, 0.3321], ["N", "8e", 0.25, 0.277, 0.25], ["N", "8f", 0, 0.0961, 0.3658], ["N", "8f", 0, 0.1665, 0.9426]], "relaxed_in": "r²SCAN", "starting_structure": "a calculated one from the Materials Project"}, "values": {"conductivity_W_per_m_K": 2.1, "conductivity_by_axis_W_per_m_K": {"a": 3.0, "b": 1.4, "c": 1.8}, "isotopically_pure_conductivity_W_per_m_K": 2.1, "conductivity_in_100_nm_grains_W_per_m_K": 1.7, "conductivity_by_axis_within_one_100_nm_grain_W_per_m_K": {"a": 2.6, "b": 1.1, "c": 1.6}, "frequency_below_which_heat_is_carried_in_100_nm_grains_cm-1": {"50%": 76, "90%": 409}, "percent_of_heat_by_the_lowest_three_branches_in_100_nm_grains": 35, "lattice_thermal_diffusivity_mm2_per_s": 1.1, "isochoric_heat_capacity_MJ_per_m3_K": 1.8, "heat_carriers": {"median_free_path_nm": 9.7, "median_speed_km_per_s": 2.4, "median_lifetime_ps": 5.1, "percent_of_heat_capacity_that_carries_half_the_heat": 1.7}, "heat_carriers_along_the_best_direction": {"median_speed_km_per_s": 2.2, "median_lifetime_ps": 1.6, "percent_of_heat_capacity_that_carries_half_the_heat": 3.0}, "heat_carriers_along_the_worst_direction": {"median_speed_km_per_s": 1.8, "median_lifetime_ps": 12, "percent_of_heat_capacity_that_carries_half_the_heat": 0.24}, "frequency_below_which_heat_is_carried_cm-1": {"50%": 55, "90%": 391}, "percent_of_heat_by_frequency_cm-1": {"0 to 50": 45, "50 to 100": 20, "100 to 150": 5, "150 to 200": 2, "200 to 250": 4, "250 to 300": 6, "300 to 350": 5, "350 to 400": 3, "400 to 450": 4, "450 to 500": 1, "over 500": 4}, "percent_of_heat_by_branch": {"1": 16, "2": 17, "3": 10, "4": 2, "5": 10, "6": 1, "7 to 72": 43}, "modes_that_carry_the_most_heat": [{"branch": 3, "at": "q = (0, 1/5, 0)", "equivalent_wavevectors": 2, "frequency_cm-1": 27, "speed_km_per_s": 4.5, "lifetime_ps": 26, "percent_of_heat": 2.9}, {"branch": 5, "at": "q = (1/9, 1/5, 1/3)", "equivalent_wavevectors": 8, "frequency_cm-1": 55, "speed_km_per_s": 3.8, "lifetime_ps": 7.4, "percent_of_heat": 2.6}, {"branch": 5, "at": "q = (0, 1/5, 1/3)", "equivalent_wavevectors": 4, "frequency_cm-1": 48, "speed_km_per_s": 3.7, "lifetime_ps": 13, "percent_of_heat": 2.5}, {"branch": 2, "at": "q = (0, 1/5, 0)", "equivalent_wavevectors": 2, "frequency_cm-1": 12, "speed_km_per_s": 2.0, "lifetime_ps": 100, "percent_of_heat": 2.2}, {"branch": 2, "at": "q = (0, 1/5, 1/3)", "equivalent_wavevectors": 4, "frequency_cm-1": 27, "speed_km_per_s": 2.7, "lifetime_ps": 20, "percent_of_heat": 2.1}, {"branch": 3, "at": "q = (1/9, 0, 0)", "equivalent_wavevectors": 2, "frequency_cm-1": 34, "speed_km_per_s": 5.0, "lifetime_ps": 13, "percent_of_heat": 2.1}, {"branch": 1, "at": "q = (1/9, 1/5, 1/3)", "equivalent_wavevectors": 8, "frequency_cm-1": 29, "speed_km_per_s": 2.6, "lifetime_ps": 12, "percent_of_heat": 2.0}, {"branch": 3, "at": "q = (1/9, 1/5, 0)", "equivalent_wavevectors": 4, "frequency_cm-1": 38, "speed_km_per_s": 4.4, "lifetime_ps": 9.2, "percent_of_heat": 1.9}], "heat_capacity_weighted_anharmonic_linewidth_percent_of_frequency": 3.0, "cubic_forces_at_classical_thermal_displacements_percent_of_harmonic": 15, "four_phonon_percent_of_heat_carrying_phonons_scattering": 14, "tunnelling_percent_of_conductivity": 13}, "ground_state": {"method": "r²SCAN", "program": "dft", "energy_above_hull_meV_per_atom": 0, "magnetic_order": "none"}, "notes_on_the_results": {"notes": ["The conductivity would be 17% higher without four-phonon scattering, and 1% lower in the relaxation-time approximation.", "Our own correction for the longest sound waves, which phono3py's mesh samples poorly, gives 10% of the conductivity.", "Tunnelling isn't calculated again for the mean values without four-phonon scattering, with one isotope of each element and in grains, but is held at 0.28 W/(m K).", "By the fitted force constants, the lowest optical mode at Γ is 54 cm⁻¹, moving the atoms mostly along a, with 92% of its kinetic energy on Ba (73% on Ba1 and 19% on Ba2); and the lowest mode of the waves that double the cell, at q = (0, 0, 1/2), is 28 cm⁻¹, moving the atoms mostly along b, with 75% of its kinetic energy on Ba (38% on Ba2 and 37% on Ba1), 13% on V and 11% on N. Under 40 cm⁻¹ the fit can be off by tens of cm⁻¹, and can hide a weak instability.", "A separate calculation of its harmonic spectrum, by frozen waves, found no imaginary mode at its own wavevectors.", "The remaining notes are on the crystal's structure and ground state.", "Learned potentials relaxed some other structures of this formula and put them higher, and DFT didn't calculate them, so one may still be lower."]}, "run_times": {"this_property": ["Drawing of randomly displaced supercells: 2 s on 4 vCPUs (Intel Xeon).", "r²SCAN single point, 62 runs: from 12 s (72 atoms, 6 k-points) to 77 s (120 atoms, 12 k-points) on 16 vCPUs, summing to 31 min.", "r²SCAN DFPT permittivity and Born charges with their ground state (24 atoms, 48 k-points, further k-points of its own for the field's response): 66 s on 16 vCPUs (AMD EPYC).", "phono3py and FourPhonon, phonon Boltzmann transport with three-phonon scattering and randomly sampled four-phonon processes, after a fit of force constants to given forces (24 atoms, 270 three-phonon q-points): 5.4 min on 16 vCPUs (Intel Xeon).", "Together these used 10 vCPU-hours."]}}